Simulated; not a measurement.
{"formula": "TlSrF3", "space_group": "R3c", "property": "effective masses", "method": {"name": "r²SCAN without spin–orbit coupling or phonons, as the bare bands' conductivity masses, averaged over each edge's carriers at 300 K", "program": "The DFT code and BoltzTraP2 26.3.1"}, "notes": ["A carrier's mass is the harmonic mean over directions.", "The distance to the next band is the least at one k-point, among the states within 0.1 eV of the edge.", "Spin–orbit coupling on its heavy atoms can change the masses markedly.", "Coordinates of k are in the reciprocal axes of the conventional cell.", "The remaining notes are on the crystal's structure and ground state.", "Without spin–orbit coupling, the gap in r²SCAN of a halide of Tl or Pb is typically about 10% too narrow.", "With spin–orbit coupling a gap in r²SCAN is usually too narrow, so it needn't be nearer the real one than the gap without."], "caution": "Some of these results are doubtful; see the notes after them.", "values": {"electron_mass_mₑ": 0.57, "electron_masses_by_direction_mₑ": {"in the ab plane": 0.59, "along c": 0.55}, "electron_density_of_states_mass_mₑ": 1.3, "effective_density_of_conduction_states_at_300_K_per_cm3": 3.6e+19, "conduction_bottom_at": "zone-boundary point k = (0, 0.5, 1)", "distance_to_the_next_conduction_band_eV": 0.85, "hole_mass_mₑ": 4.5, "hole_masses_by_direction_mₑ": {"in the ab plane": 7.9, "along c": 2.4}, "hole_density_of_states_mass_mₑ": 12, "effective_density_of_valence_states_at_300_K_per_cm3": 1.1e+21, "valence_top_at": "zone-boundary point k = (0, 0.5, 1)", "distance_to_the_next_valence_band_eV": 0.0}, "structure": {"cell": {"a": 6.616, "c": 15.908}, "sites": [["Tl", "6a", 0, 0, 0], ["Sr", "6a", 0, 0, 0.2309], ["F", "18b", 0.1044, 0.3671, 0.2951]], "relaxed_in": "r²SCAN", "starting_structure": "a calculated one from the Alexandria database"}, "ground_state": {"method": "r²SCAN", "program": "dft", "energy_above_hull_meV_per_atom": 89, "magnetic_order": "none"}, "notes_on_the_results": {"on_the_method": {"known_error": "We have no test on bands as narrow as its holes', whose masses depend strongly on the functional, and whose real carriers often hop as small polarons."}}, "run_times": {"this_property": ["r²SCAN single point with band energies (10 atoms, 4×4×4 k-mesh, bands at 44 k-points): 20 s on 4 vCPUs (Intel Xeon).", "r²SCAN single point with band energies, 5 runs (10 atoms, 4×4×4 k-mesh): from 6 s (bands at 255 k-points) to 32 s (bands at 266 k-points) on 16 vCPUs, summing to 1.7 min.", "BoltzTraP2, band interpolation and Boltzmann transport (10 atoms, 3 bands, 796 irreducible k-points): 37 s on 4 vCPUs (Intel Xeon).", "Together these used 30 vCPU-minutes."]}}